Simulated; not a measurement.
{"formula": "YZr6Sn4", "space_group": "R-3m", "property": "plasma frequency and Fermi velocity", "method": {"name": "r²SCAN", "program": "The DFT code and BoltzTraP2 26.3.1", "known_error": "In our tests on 28 metals, its plasma frequencies missed the measured ones by 13% in the median and were mostly too high, most of all in the magnets Fe and FeSn, at 1.7 and 2.6 times the measured."}, "notes": ["BoltzTraP2 interpolated the bands from 264 irreducible k-points. The sums over the Fermi surface are at 300 K, without spin–orbit coupling. The plasma frequency is Drude's, unscreened. All electrons are taken to have one mean free path λ, which isn't calculated. Correlations that make electrons heavier are left out."], "values": {"plasma_frequency_eV": 3.07, "rms_fermi_velocity_1e5_m_per_s": 3.23, "resistivity_times_mean_free_path_1e-16_ohm_m2": 17.7, "lowest_plasma_frequency_eV": 1.87, "highest_plasma_frequency_eV": 3.51, "resistivity_times_mean_free_path_along_best_axis_1e-16_ohm_m2": 13.9, "resistivity_times_mean_free_path_along_worst_axis_1e-16_ohm_m2": 39.0}, "structure": {"cell": {"a": 6.119, "c": 23.942}, "sites": [["Y", "3a", 0, 0, 0], ["Zr", "18h", 0.1659, 0.8341, 0.4382], ["Sn", "6c", 0, 0, 0.1241], ["Sn", "6c", 0, 0, 0.3329]], "relaxed_in": "r²SCAN", "starting_structure": "a calculated one from the Open Quantum Materials Database"}, "ground_state": {"method": "r²SCAN", "program": "dft", "energy_above_hull_meV_per_atom": 82, "magnetic_order": "none"}, "notes_on_the_results": {"notes": ["The plasma frequency is 3.51 eV in the ab plane and 1.87 along c, with a root mean square of 3.07. On their own k-mesh, these sums have 0.81 states per eV and atom at the Fermi level.", "The resistivity times λ is 13.9 × 10⁻¹⁶ Ω m² in the ab plane and 39.0 along c, with a harmonic mean of 17.7."]}, "run_times": {"this_property": ["r²SCAN single point with band energies (11 atoms, 196 k-points, bands at 40 k-points): 19 s on 4 vCPUs (AMD EPYC).", "r²SCAN single point with band energies, 4 runs (11 atoms, 196 k-points): from 14 s (bands at 264 k-points) to 30 s (bands at 320 k-points) on 16 vCPUs, summing to 90 s.", "BoltzTraP2, band interpolation and Boltzmann transport, 3 runs (11 atoms, 8 bands): from 3 s (264 irreducible k-points) to 5 s (111 irreducible k-points) on 4 vCPUs, summing to 13 s.", "Together these used 26 vCPU-minutes."]}}